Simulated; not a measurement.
{"formula": "NaLiPbSe2", "space_group": "C2/m", "property": "band gap", "method": {"name": "HSE06, without phonons or spin–orbit coupling, but for the values that name the coupling", "program": "dft", "known_error": "In our tests on 56 compounds of Tl, Pb or Bi, HSE06 without spin–orbit coupling missed the measured gap by 0.5 eV on average, and was usually too wide."}, "notes": ["HSE06's band edges were sought on its k-mesh, at points where the ground state's bands lie at or near their edges, and where its own levels pointed to a narrower gap. So a place that symmetry doesn't fix is usually taken from those bands, and is only rough.", "The change that spin–orbit coupling makes to the gap is from HSE06 made self-consistent with it.", "In our tests on 16 gaps under 4 eV, HSE06 with the coupling was 0.2 eV narrower than measured on average, and it can be 1 eV narrower in an ionic crystal.", "Coordinates of k are in the reciprocal axes of the conventional cell."], "values": {"band_gap_eV": 2.08, "gap_type": "indirect", "valence_top_at": "near k = (1, 0.15, 0)", "conduction_bottom_at": "zone-boundary point k = (1, 0, 0)", "least_direct_gap_eV": 2.2, "least_direct_gap_at": "zone-boundary point k = (1, 0, 0)", "band_gap_with_spin_orbit_eV": 1.88, "least_direct_gap_with_spin_orbit_eV": 1.98}, "structure": {"cell": {"a": 15.11, "b": 4.216, "c": 8.007, "beta": 98.96}, "sites": [["Na", "4i", 0.2164, 0, 0.3037], ["Li", "4i", 0.1889, 0, 0.917], ["Pb", "4i", 0.4715, 0, 0.273], ["Se", "4i", 0.135, 0, 0.603], ["Se", "4i", 0.3612, 0, 0.9516]], "relaxed_in": "r²SCAN+rVV10", "starting_structure": "a calculated one from the Alexandria database"}, "ground_state": {"method": "r²SCAN+rVV10", "program": "dft", "energy_above_hull_meV_per_atom": 74, "band_gap_eV": 1.83, "band_gap_with_spin_orbit_eV": 1.62, "magnetic_order": "none"}, "notes_on_the_results": {"notes": ["At their nearest, the two edges' k-points lie 0.23 Å⁻¹ apart."]}, "run_times": {"this_property": ["HSE06 single point with band energies, 2 runs (10 atoms): 11 s (16 k-points, bands at 2 k-points) and 25 s (36 k-points, bands at 8 k-points) on 16 vCPUs (Intel Xeon).", "HSE06+SOC single point with band energies (10 atoms, 16 k-points, bands at 2 k-points): 2.3 min on 16 vCPUs (Intel Xeon).", "Together these used 47 vCPU-minutes."]}}